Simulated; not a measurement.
{"formula": "Sr6P3S", "space_group": "P2_1/c", "property": "band gap", "method": {"name": "HSE06, without phonons or spin–orbit coupling", "program": "dft", "known_error": "In our tests HSE06 left no gap in two magnets that are measured to have one of about 1 eV or more."}, "notes": ["The calculation keeps the crystal's symmetry, so it could miss a gap that needs orbitals or charges to order, or atoms to pair."], "caution": "The crystal's structure or ground state is in some doubt; see the notes after the results.", "values": {"band_gap_eV": 0.0}, "structure": {"cell": {"a": 7.319, "b": 8.078, "c": 12.961, "beta": 123.58}, "sites": [["Sr", "4e", 0.0937, 0.0686, 0.2494], ["Sr", "4e", 0.2608, 0.69, 0.0795], ["Sr", "4e", 0.3977, 0.1854, 0.0781], ["P", "2a", 0, 0, 0], ["P", "4e", 0.2948, 0.0945, 0.7503], ["S", "2d", 0.5, 0, 0.5]], "relaxed_in": "r²SCAN+rVV10", "starting_structure": "a calculated one from the Alexandria database"}, "ground_state": {"method": "r²SCAN+rVV10", "program": "dft", "energy_above_hull_meV_per_atom": 115, "band_gap_eV": 0.0, "magnetic_order": "ferromagnetic", "kind_of_order_is_decided_in_this_method": false}, "notes_on_the_results": {"notes": ["The valence and conduction bands overlap, by at least 0.27 eV.", "It isn't counted as a half-metal in HSE06: the minority spin has a gap of 1.56 eV, but the Fermi level lies at or beyond its upper edge.", "The remaining notes are on the crystal's structure and ground state.", "The magnetic order is undecided, since a rougher run with opposed spins, which are slight within the atomic spheres, ended near or below parallel spins and wasn't followed up. DFT often gives a metal weak moments that the real one lacks, so this one's may not be real."]}, "run_times": {"this_property": ["HSE06 single point with band energies (20 atoms, 30 k-points, bands at 13 k-points, spin-polarised): 2.3 min on 32 vCPUs (Intel Xeon)."]}}